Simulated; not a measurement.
{"formula": "Ba3ZrSn2O9", "space_group": "P-3m1", "property": "Seebeck coefficient against doping and temperature", "of": {"carriers": "holes"}, "method": {"name": "Boltzmann equation at a constant relaxation time, on r²SCAN's bands with spin–orbit coupling", "program": "The DFT code and BoltzTraP2 26.3.1", "known_error": "In our only tests with gaps over 1 eV in r²SCAN, on three oxides and TiCoSb, whose gaps reach 2.2 eV, it fell short of all 14 measured coefficients, typically by a third."}, "notes": ["BoltzTraP2 interpolated the bands from 172 k-points that symmetry leaves distinct, and misses further points near the edges by about 2 meV.", "Each mass is that of one parabolic band with as many holes and the same conductivity or Seebeck coefficient.", "The values without an axis are for grains of all orientations side by side.", "While one sign of carrier conducts, the coefficient depends on how the relaxation time changes with energy, and not on its length. The second set of values has scattering in proportion to the density of states, which in doped crystals missed measurements by more, nearly always falling short, and sometimes had the wrong sign.", "Doping only moves the Fermi level in the static crystal's bands, which is crude at 10²¹ per cm³. Phonon drag and polarons are left out, and whether the crystal can be so doped or so heated isn't calculated.", "The remaining notes are on the crystal's structure and ground state.", "The gap in r²SCAN is typically 20 to 30% too narrow, by our tests."], "caution": "Some of these results are doubtful; see the notes after them.", "structure": {"cell": {"a": 5.875, "c": 7.197}, "sites": [["Ba", "1a", 0, 0, 0], ["Ba", "2d", "1/3", "2/3", 0.3302], ["Zr", "1b", 0, 0, 0.5], ["Sn", "2d", "1/3", "2/3", 0.8339], ["O", "3e", 0.5, 0, 0], ["O", "6i", 0.1677, 0.8323, 0.6683]], "relaxed_in": "r²SCAN", "starting_structure": "a calculated one from the Alexandria database"}, "values": {"net_doping_per_cm3": [1e+18, 1e+19, 1e+20, 1e+21], "seebeck_coefficient_microvolt_per_K": {"300 K": [738, 540, 343, 156], "600 K": [803, 605, 406, 209], "900 K": [835, 637, 439, 240]}, "seebeck_coefficient_with_scattering_by_density_of_states_microvolt_per_K": {"300 K": [679, 482, 290, 133], "600 K": [775, 577, 380, 188], "900 K": [811, 612, 414, 217]}, "seebeck_coefficient_by_axis_microvolt_per_K": {"a": {"300 K": [739, 540, 344, 157], "600 K": [804, 606, 407, 210], "900 K": [837, 639, 440, 242]}, "c": {"300 K": [737, 539, 342, 156], "600 K": [801, 603, 404, 206], "900 K": [832, 633, 435, 236]}}, "conductivity_over_relaxation_time_1e18_per_ohm_m_s": {"300 K": [0.014, 0.14, 1.4, 14], "600 K": [0.013, 0.13, 1.3, 12], "900 K": [0.011, 0.11, 1.1, 11]}, "conductivity_over_relaxation_time_by_axis_1e18_per_ohm_m_s": {"a": {"300 K": [0.014, 0.14, 1.4, 14], "600 K": [0.013, 0.13, 1.3, 13], "900 K": [0.011, 0.11, 1.1, 11]}, "c": {"300 K": [0.014, 0.14, 1.4, 13], "600 K": [0.012, 0.12, 1.2, 12], "900 K": [0.011, 0.11, 1.1, 10]}}, "fermi_level_below_the_valence_band_top_eV": {"300 K": [-0.15, -0.09, -0.03, 0.05], "600 K": [-0.36, -0.24, -0.12, 0.01], "900 K": [-0.59, -0.41, -0.23, -0.04]}, "conductivity_mass_in_electron_masses": {"300 K": [2.0, 2.0, 2.0, 2.1], "600 K": [2.2, 2.2, 2.2, 2.3], "900 K": [2.5, 2.5, 2.5, 2.6]}, "seebeck_mass_in_electron_masses": {"300 K": [6.7, 6.7, 6.7, 6.5], "600 K": [5.5, 5.5, 5.5, 5.2], "900 K": [4.7, 4.7, 4.7, 4.5]}, "highest_power_factor_over_relaxation_time_1e10_W_per_m_K2_s": {"300 K": 33, "600 K": 54, "900 K": 62}, "doping_at_that_power_factor_per_cm3": {"300 K": 1e+21, "600 K": 1e+21, "900 K": 1e+21}, "seebeck_coefficient_at_that_power_factor_microvolt_per_K": {"300 K": 156, "600 K": 209, "900 K": 240}, "gap_of_these_bands_eV": 3.52}, "ground_state": {"method": "r²SCAN", "program": "dft", "energy_above_hull_meV_per_atom": 0, "magnetic_order": "none"}, "notes_on_the_results": {"notes": ["The bands have a gap of 3.52 eV, against a gap of 3.52 eV without spin–orbit coupling.", "Within 0.3 eV of their top, the valence bands have maxima at A (one valley, shared by 2 bands) and at A (one valley, 0.02 eV lower). Valleys with a barrier of under 15 meV between them count as one.", "The highest power factor is sought among the dopings of 10¹⁷ to 10²¹ per cm³ that give the coefficient the carriers' own sign, and leave the Fermi level within 0.5 eV of the gap. At 300, 600 and 900 K it is still rising at one of those limits."]}, "run_times": {"this_property": ["r²SCAN+SOC single point with band energies, 3 runs (15 atoms, 4×4×4 k-mesh): from 12 s (bands at 16 k-points) to 44 s (bands at 161 k-points) on 16 vCPUs (AMD EPYC), summing to 73 s.", "BoltzTraP2, band interpolation and Boltzmann transport (15 atoms, 15 bands, 172 irreducible k-points): 8 s on 4 vCPUs (AMD EPYC).", "BoltzTraP2, band interpolation and search for valleys (15 atoms, 15 bands, 172 irreducible k-points): 4 s on 4 vCPUs (AMD EPYC).", "Together these used 20 vCPU-minutes."]}}